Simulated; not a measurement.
{"material": "amorphous Hf₅₂Zr₃₉La₉ oxide", "nominal_atomic_percent": {"Hf": 17.6, "La": 3.05, "O": 66.16, "Zr": 13.2}, "how_its_cells_were_made": "The learned potential PET-MAD-S 1.6 cooled 6 melts of about 100 atoms (starting temperature 4300 to 4500 K) at 94 to 300 K/ps, with its pressure corrected to DFT's, to 45% of their starting temperature, and then to 300 K in a few ps. VASP, in r²SCAN+rVV10 without spin, then relaxed each glass's atoms and volume at 0 K. Springs kept the hot anions from pairing. So fast a quench leaves more disorder than a real glass has, and the composition may really crystallise or unmix.", "cell": "Number 4 of 6. One cell's values scatter about the glass's.", "atoms_in_the_cell": {"Hf": 18, "La": 2, "O": 67, "Zr": 14}, "structure": {"method": "A learned potential's quench, last relaxed in r²SCAN+rVV10 by our DFT code.", "cubic_cell_side_angstrom": 10.826, "positions_angstrom": {"Hf": [[8.49, 9.97, 3.28], [6.29, 2.19, 4.66], [4.0, 4.94, 4.69], [4.2, 0.06, 6.36], [2.07, 5.23, 1.16], [5.27, 4.86, 1.57], [7.54, 7.39, 10.48], [7.49, 10.44, 6.34], [0.03, 8.18, 1.63], [0.91, 0.19, 4.22], [3.96, 2.82, 10.2], [9.85, 2.62, 7.77], [2.52, 7.54, 3.39], [1.06, 1.94, 1.26], [6.0, 0.93, 1.02], [7.42, 4.97, 5.5], [8.91, 5.56, 8.21], [9.07, 0.16, 0.21]], "La": [[4.87, 5.45, 8.14], [10.48, 3.63, 4.29]], "O": [[5.49, 3.39, 8.81], [0.79, 1.76, 8.01], [8.37, 3.04, 9.12], [1.43, 9.2, 2.88], [2.46, 10.09, 5.48], [9.11, 5.91, 4.67], [5.67, 7.66, 9.59], [10.68, 9.04, 6.8], [8.5, 7.51, 8.63], [7.43, 1.04, 10.35], [0.23, 8.12, 10.41], [3.11, 4.77, 6.48], [10.08, 10.06, 4.56], [10.61, 6.53, 7.5], [8.11, 8.67, 5.61], [1.28, 10.8, 0.54], [0.87, 1.74, 5.44], [10.47, 4.34, 9.11], [0.98, 6.43, 2.45], [2.09, 2.05, 10.27], [9.63, 7.95, 3.33], [10.79, 1.71, 3.01], [5.67, 3.05, 0.77], [5.12, 3.75, 3.34], [4.09, 8.87, 3.02], [7.12, 8.53, 2.92], [10.02, 1.99, 0.33], [8.35, 9.25, 10.28], [9.09, 7.22, 1.05], [2.46, 3.72, 4.18], [7.79, 0.42, 1.88], [5.05, 1.07, 9.71], [6.0, 1.32, 6.51], [3.91, 9.25, 7.59], [7.63, 0.54, 4.57], [3.91, 7.04, 4.95], [5.51, 1.22, 3.08], [2.65, 6.91, 8.05], [7.9, 3.29, 4.45], [2.83, 3.81, 8.66], [2.27, 0.75, 2.8], [6.52, 10.34, 8.13], [10.3, 10.75, 9.34], [9.88, 9.93, 1.75], [7.08, 5.81, 7.28], [3.83, 1.74, 5.15], [1.25, 7.51, 5.08], [6.45, 6.21, 4.1], [5.64, 9.68, 5.47], [3.63, 5.81, 2.63], [6.57, 6.32, 1.29], [3.91, 1.13, 1.13], [0.43, 4.03, 1.13], [8.55, 1.13, 7.29], [5.6, 4.08, 5.76], [8.94, 4.09, 6.67], [8.75, 4.61, 2.0], [2.8, 3.32, 1.53], [0.63, 3.92, 6.68], [3.14, 1.07, 7.74], [8.17, 5.45, 10.1], [4.03, 4.99, 0.0], [1.59, 5.88, 10.17], [5.35, 9.86, 0.66], [1.4, 9.19, 8.54], [3.18, 9.74, 10.14], [2.54, 7.86, 1.06]], "Zr": [[3.14, 10.04, 1.41], [9.97, 7.82, 5.35], [5.14, 9.62, 9.42], [9.39, 3.95, 0.18], [2.06, 8.49, 6.72], [8.22, 6.45, 2.72], [2.3, 2.67, 6.6], [10.05, 8.83, 8.76], [2.19, 7.85, 9.9], [6.74, 1.79, 8.59], [1.38, 5.18, 8.13], [3.67, 2.19, 3.06], [1.57, 0.4, 9.26], [5.6, 8.19, 4.16]]}}, "density": {"method": "The volume that VASP's r²SCAN+rVV10 gave after the learned potential's quench.", "known_error": "It was 4% from the measured density (root mean square) in 45 oxide glasses and dense films.", "g_per_cm3": 7.64}, "thermal_conductivity": {"method": "Calculated by the harmonic theory of Allen and Feldman, in r²SCAN+rVV10 without spin, by our plane-wave PAW DFT code. That relaxed the cell's atoms again at its volume, to 0.003 eV/Å, and found its force constants by perturbation theory, at 500 eV and Γ. They were interpolated to 4×4×4 wavevectors, with the long-ranged forces of the Born charges. A mode's diffusivity sums its couplings to the others by the heat flux, and we gave that sum's delta function a Gaussian's standard deviation of 1.1 meV, which is four spacings of the lower half of the modes. The modes have Bose–Einstein statistics, and the structure is frozen at every temperature. Anharmonicity, the long free paths of sound waves, any electrons' heat and a film's interfaces are left out.", "known_error": "It usually reads low, and it failed its check on films. For about 55 bulk oxide glasses at room temperature, it gave a median 0.8 of the measured value, and 0.65 to 1.1 for eight in ten. About a quarter of those were measured as diffusivities, which we multiplied by our own heat capacities. For 19 oxide and nitride films the median was 0.8 too, but that range was 0.5 to 1.6, and it predicted the changes between one laboratory's films no better than assuming none. In–Zn and In–Ga–Zn oxides read 0.45 to 0.75, and no oxide of Hf or Zr could be checked. Other temperatures are nearly unchecked, and the cold values can be much lower still, as Si₃N₄'s was at 100 K.", "at_300_k_w_per_m_k": 0.852, "along_x_y_and_z_at_300_k_w_per_m_k": [0.825, 0.813, 0.917], "by_temperature_w_per_m_k": {"100 K": 0.401, "150 K": 0.569, "200 K": 0.696, "250 K": 0.787, "300 K": 0.852, "400 K": 0.932, "500 K": 0.976, "600 K": 1.0}}, "dielectric_response": {"method": "Perturbation theory in r²SCAN+rVV10 by our DFT code, on a shifted 2×2×2 mesh, with the ions' part from the harmonic modes at Γ. One soft mode can dominate that part in a cell.", "known_error": "These weren't themselves checked against measurements. In 356 oxide cells both constants were a median 2% above those of a method in VASP, whose static constant erred by about 25% against measured oxides. That one was 1.6 to 1.8 times too high for five of nine films with much La or Zr, and only 0.4 to 0.6 of the four highest measured constants, those of Nb₂O₅, SrTa₂O₆, LaLuO₃ and a bismuth borate.", "electronic_dielectric_constant": 4.53, "static_dielectric_constant": 23.5, "mean_born_charges_e": {"Hf": 4.95, "La": 4.4, "O": -2.52, "Zr": 5.07}}, "notes_on_the_results": {"remarks": ["1 of the 6 melts showed Bragg peaks at first, and ended amorphous only when cooled again, faster."]}, "run_times": ["r²SCAN+rVV10 relaxation, perturbation theory with a field and Allen–Feldman sums in our DFT code (101 atoms): 834 s on 16 vCPUs (AMD EPYC)."]}